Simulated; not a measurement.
{"formula": "In3Ga3Bi", "space_group": "R-3", "property": "orbital make-up of the electronic states", "method": {"name": "r²SCAN, with Löwdin's projections of the states", "program": "our DFT code", "known_error": "In our tests on 61 crystals, our DFT code and VASP agreed within 0.05 eV on a centre and 1 point on a share nine times in ten, but another choice of orbitals often changes a share by 10 to 60% of itself, and typically moves a centre by 0.1 eV, or by 0.3 for an early metal's d and 0.7 for a metal's p."}, "notes": ["Our DFT code projects the states on free atoms' orbitals, made orthogonal by Löwdin's method, and our own script averages over energy, so counts and shares are approximate.", "A shell's centre is the mean energy of the middle 80% of its filled states, over all its element's atoms, and its marks are the means around their 10% and 90% points. Its count includes its share of the bonds, so a formally empty shell has one too.", "Energies are from the Fermi level, and states are counted down to −17 eV. A shell may have gaps between its marks, so its centre is a mean and needn't be a level. Weight in a distant band can pull a mark far out, and the centre too.", "Densities of states are of both spins, and are converged to about 5%, except beside narrow peaks and in dips. Those at the Fermi level are averaged over about 0.1 eV, so beside a steep edge they take in its tail.", "The rest of the states lies in shells that aren't named, such as most elements' outer s, or in no orbital, as between the atoms.", "These states are calculated without spin–orbit coupling, which would split Bi 6p and In 5p."], "values": {"filled_shells": {"In 5s": {"electrons_per_atom": 1.3, "centre_eV": -4.52, "lower_mark_eV": -8.2, "upper_mark_eV": -1.0}, "In 5p": {"electrons_per_atom": 1.6, "centre_eV": -3.77, "lower_mark_eV": null, "upper_mark_eV": -0.6}, "Ga 4s": {"electrons_per_atom": 1.3, "centre_eV": -5.43, "lower_mark_eV": -9.5, "upper_mark_eV": -1.3}, "Ga 4p": {"electrons_per_atom": 1.9, "centre_eV": -3.83, "lower_mark_eV": null, "upper_mark_eV": -0.6}, "Bi 6s": {"electrons_per_atom": 1.8, "centre_eV": -10.7, "lower_mark_eV": -12.1, "upper_mark_eV": -4.4}, "Bi 6p": {"electrons_per_atom": 3.0, "centre_eV": -2.93, "lower_mark_eV": -6.7, "upper_mark_eV": -0.6}}, "states_at_the_fermi_level_per_eV_per_atom": 0.42, "mean_states_per_eV_per_atom_in_ranges_from_the_fermi_level": {"−1.5 to 0 eV": 0.44, "−0.3 to 0 eV": 0.39, "0 to 0.3 eV": 0.4, "0 to 1.5 eV": 0.45}, "shares_at_the_fermi_level_percent": {"Ga 4p": 31, "In 5p": 26, "Bi 6p": 16, "In 5s": 13, "Ga 4s": 10, "Bi 6s": 1, "the rest": 2}, "states_at_the_fermi_level_per_eV_per_atom_of_its_element": {"In 5s": 0.13, "In 5p": 0.26, "Ga 4s": 0.1, "Ga 4p": 0.3, "Bi 6s": 0.041, "Bi 6p": 0.46}}, "structure": {"cell": {"a": 8.384, "c": 16.732}, "sites": [["In", "18f", 0.0321, 0.2429, 0.2388], ["Ga", "18f", 0.0402, 0.2147, 0.0676], ["Bi", "6c", 0, 0, 0.4016]], "relaxed_in": "r²SCAN", "starting_structure": "a calculated one from the Alexandria database"}, "ground_state": {"method": "r²SCAN", "program": "our DFT code", "energy_above_hull_meV_per_atom": 118, "magnetic_order": "none"}, "notes_on_the_results": {"notes": ["Part of In 5p lies far down, among the s bands, which pull its lower mark down to −9.6 eV, so that isn't given as a value.", "Part of Ga 4p lies far down, among the s bands, which pull its lower mark down to −8.7 eV, so that isn't given as a value.", "Within 1.5 eV of the Fermi level the density of states, per eV and atom and averaged over about 0.1 eV, is highest (0.50) at +1.40 eV. Within 1.5 eV of the Fermi level it is lowest (0.38) at −0.10 eV."]}, "run_times": {"this_property": ["Our DFT code, r²SCAN single point with density of states (14 atoms, 6×6×6 k-mesh, 10×10×10 k-mesh for the density of states): 35 s on 16 vCPUs (AMD EPYC)."]}}